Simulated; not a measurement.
{"formula": "Zr6MoSb2", "space_group": "P-62m", "property": "optical response and colour of a metal", "method": {"name": "r²SCAN", "program": "dft", "known_error": "In our tests on 21 metals, its reflectance near 633 nm missed the measured one by 4 percentage points in the median, but by 19 to 28 in copper, TiN and AuAl₂, and in an earlier test by 38 in VN."}, "notes": ["The spectrum is that of independent particles, without local fields or spin–orbit coupling. The free electrons' damping isn't calculated, but taken as 0.1 eV. The transitions between bands are smeared by 0.1 eV, and their lifetimes, which would smooth peaks and dips, are left out.", "A reflectance is a flat surface's at normal incidence, and the colour is that of its mirror reflection in daylight. They and ε are means over polarisations. The film is free-standing and has that mean ε, and the sunlight is AM1.5G. The sphere is far smaller than the wavelength, and a value for a range is a mean over photon energy.", "The lowest plasmon is taken as the first energy at which ε₁ rises through zero with an ε₂ under 2, or under 5 if that zero is sharp. The strongest peak of energy loss can lie far higher. Over 8 eV ε₁ often grazes zero, so the plasmon can be many eV wide, and another zero could have counted. Its energy hasn't been tested against measurement."], "values": {"unscreened_plasma_energy_of_free_electrons_eV": 2.42, "least_unscreened_plasma_energy_over_polarisations_eV": 1.85, "polarisation_of_plasmon_and_onset": "along c", "lowest_plasmon_eV": 17.15, "interband_onset_eV": null, "reflectance_percent": {"450 nm": 48, "550 nm": 53, "633 nm": 54, "650 nm": 55}, "permittivity_at_633_nm": {"ε1": 1.2, "ε2": 21}, "interband_ε2": {"0.5 eV": 91, "0.75 eV": 58, "1 eV": 49, "1.25 eV": 36, "1.5 eV": 26, "2 eV": 21, "3 eV": 15, "5 eV": 10}, "colour_CIELAB": {"L*": 78, "a*": -2, "b*": 4, "C*": 4}, "sunlight_absorbed_by_an_opaque_piece_percent": 41, "daylight_through_a_10_nm_film_percent": 22, "width_of_hyperbolic_range_eV": 0.0, "absorption_of_a_small_sphere_in_water_um2_per_um3": {"400 to 700 nm": 14, "700 to 1350 nm": 4.7}, "mean_interband_ε2_from_800_to_2500_nm": 48}, "structure": {"cell": {"a": 7.855, "c": 3.71}, "sites": [["Zr", "3f", 0.4054, 0, 0], ["Zr", "3g", 0.7527, 0, 0.5], ["Mo", "1a", 0, 0, 0], ["Sb", "2d", "1/3", "2/3", 0.5]], "relaxed_in": "r²SCAN", "starting_structure": "a calculated one from the Open Quantum Materials Database"}, "ground_state": {"method": "r²SCAN", "program": "dft", "energy_above_hull_meV_per_atom": 34, "magnetic_order": "none"}, "notes_on_the_results": {"notes": ["The free electrons' plasma energy is 2.42 eV (1.9 across c and 3.3 along c). The plasmon is given for light polarised along c, where the crystal conducts best. That polarisation's ε₁ first rises through zero at 0.52 eV, but with an ε₂ of 84 that is too damped to count as a plasmon. The lowest zero that is sharp, or has little loss, is the plasmon at 17.15 eV.", "For light polarised along c, the ε₂ of the transitions between bands is already over 1 at 0.3 eV, the lowest energy that is looked at, so no onset is given. A clear window, in which it stays under 1 just above the plasmon, is looked for only where the plasmon lies under 5 eV.", "At 633 nm, by axis, ε is 3.3 + 25i across c and −3.1 + 15i along c.", "The absorption of a small sphere of it in water has no strong, clear peak between 0.5 and 5 eV, but rises to 53 μm² per μm³ by 5 eV. The sphere's plasmon needs ε₁ near −3.5 and a small ε₂.", "From 3.18 eV to 4.24 eV, ε₁ is negative for one polarisation and positive for another, and that is the widest of several such stretches. But to count as hyperbolic it has to be larger in size than ε₂ in both, and no such range is 0.05 eV wide. Within that stretch it comes nearest at 3.52 eV, where ε is 2.1 + 14i across c and −2.4 + 16i along c."]}, "run_times": {"this_property": ["r²SCAN single point with independent-particle optics (9 atoms, 432 k-points, 151 bands, k·p interpolation between the k-points): 2.1 min on 4 vCPUs (AMD EPYC)."]}}